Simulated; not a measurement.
{"formula": "Sr3MoO6", "space_group": "P2_1/c", "property": "point defect", "of": {"defect": "F on O's site", "site": ["O", "4e", 0.3989, 0.2369, 0.0646]}, "method": {"name": "HSE06 supercell at one k-point, with the atoms held where r²SCAN left them after a search in PBEsol, and corrected for its size", "program": "VASP 6.6.1, with our DFT code for the band gap and the permittivities, and pydefect 0.10.1 for the correction", "known_error": "Twenty donors' levels were 0.13 eV from measured ones on average, but the eight deeper than 0.1 eV were 0.3 off and the worst 1.2."}, "notes": ["Charges from +1 to −1 were calculated, in a supercell of 80 atoms whose images lie 11.6 Å apart. There, at one mean-value k-point, away from Γ, VASP relaxed eleven defect structures with PBEsol, and then, with r²SCAN, the best at each charge that the defect held. A relaxation stops, often at its first step in the second functional, once it is predicted to gain under 4 meV more in the first or 8 meV in the second, and that gain is counted. One that runs out of steps may have up to 50 meV left. The size correction (after Kumagai and Oba) uses a static permittivity of 21 to 29 by axis. Of two sites it is on the one that is lowest at a charge of +1, by 0.03 eV in PBEsol. Its other charges were started only there, and on another site its levels may differ.", "Only the nearest neighbours are listed, so longer bonds may be left out.", "In such a compound of Mo, HSE06's gap may be too wide as well as too narrow, and the levels' depths err with it.", "The remaining notes are on the crystal's structure and ground state.", "The gap in r²SCAN is typically 20 to 30% too narrow, by our tests."], "caution": "Some of these results are doubtful; see the notes after them.", "values": {"host_band_gap_eV": 3.69, "stable_charges": [1, 0], "further_charges_may_be_stable": true, "transition_levels": [{"charges": "+1/0", "above_valence_band_eV": null, "below_conduction_band_eV": null}]}, "structure": {"cell": {"a": 5.809, "b": 6.07, "c": 10.154, "beta": 124.84}, "sites": [["Sr", "2a", 0, 0, 0], ["Sr", "4e", 0.2598, 0.0532, 0.7453], ["Mo", "2d", 0.5, 0, 0.5], ["O", "4e", 0.1805, 0.0465, 0.2828], ["O", "4e", 0.2752, 0.6727, 0.0449], ["O", "4e", 0.3989, 0.2369, 0.0646]], "relaxed_in": "r²SCAN", "starting_structure": "a calculated one from the Alexandria database"}, "ground_state": {"method": "r²SCAN", "program": "our DFT code", "energy_above_hull_meV_per_atom": 13, "magnetic_order": "none"}, "notes_on_the_results": {"notes": ["VASP then ran HSE06 on two of the defect's structures and on the perfect cell, with the atoms held. Those are the states that were stable in r²SCAN or might become so, and the hybrid hasn't tested any other charge. The valence-band top is the perfect cell's highest level, moved by r²SCAN's step from its k-point to the true top, and the gap of 3.7 eV is HSE06's by our DFT code.", "As the Fermi level rises through the gap, the defect's charge goes from +1 to 0. (+1/0) isn't settled: at a charge of 0, the study in r²SCAN, with self-interaction taken out, traps its electron, and the hybrid binds it less than that study does, and by under 0.6 eV if at all, on a structure from that study. It isn't known whether the defect can turn negative.", "Counting from the valence-band top, the study from r²SCAN's energies, in the same gap, has (+1/0) at 2.93 eV. That study's energy at a charge of 0 isn't plain r²SCAN's, whose self-interaction tends to spread a carrier. The trapped electron's energy is taken from its orbital, as calculated in the same structure without that carrier.", "At a charge of +1, it has 1 Mo at 2.37 Å, 4 Sr at 2.42 to 3.16 Å and 4 O at 2.76 to 2.80 Å, where O had 1 Mo at 1.94 Å, 4 Sr at 2.48 to 3.07 Å and 4 O at 2.72 to 2.75 Å.", "With self-interaction taken out, the study in r²SCAN traps an electron 0.77 eV from the conduction-band bottom, at a charge of 0. Methods can differ by half an eV or more on such a carrier, even on one structure.", "It didn't settle on every site, so a lower one may have been missed. At a charge of −1 the extra electrons spread widely from each of the search's usual starting structures that settled in PBEsol, whose conduction band lies too low. So three distorted starting structures were relaxed again at a k-point where that band lies 0.10 eV higher. None gave a settled structure with those electrons localised in the gap. A DX centre isn't ruled out.", "These further numbers aren't settled. A state at a charge of 0 isn't counted, since a carrier is bound less than in r²SCAN with its self-interaction taken out. If it is counted, then by HSE06's own states, at +1 and 0, (+1/0) lies 0.30 eV below the conduction-band bottom.", "No starting structure put a second electron into the first one's distortion, so a state with two may lie lower than any here, which would deepen its level or add one.", "The remaining notes are on the crystal's structure and ground state.", "The crystal lies 13 meV per atom above another structure of this formula, one built by analogy with a form of Sr₃WO₆, in space group P1."]}, "run_times": {"this_property": ["Our DFT code, r²SCAN single point (20 atoms, 36 k-points): 10 s on 4 vCPUs (AMD EPYC).", "Our DFT code, HSE06 single point with band energies (20 atoms, 36 k-points, bands at 5 k-points): 2.2 min on 16 vCPUs (AMD EPYC).", "Our DFT code, r²SCAN single point with band energies (20 atoms, 64 k-points, bands at 4 k-points): 16 s on 4 vCPUs (AMD EPYC).", "Our DFT code, r²SCAN DFPT Γ-point phonons, permittivity and Born charges with their ground state (20 atoms, 60 k-points, further k-points of its own for the field's response): 72 s on 16 vCPUs (AMD EPYC).", "pydefect, finite-size charge corrections, 14 runs: 2 to 3 s each on 4 vCPUs (AMD EPYC), summing to 40 s.", "Its runs, timed or not, include those on the perfect crystal, and the semilocal search for the defect's structures."]}}